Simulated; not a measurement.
{"formula": "Ba2Zn2O2TeSe", "space_group": "P3m1", "property": "piezoelectric response", "method": {"name": "r²SCAN, from the Berry phases and stresses of strained cells, the Born charges and the vibrations at Γ, at 0 K", "program": "dft", "known_error": "In our tests of r²SCAN on three crystals like wurtzite, d₃₃ was 2 to 20% from the measured one, and a soft crystal's coefficients, or those whose electrons' and atoms' parts largely cancel, can be much further off."}, "notes": ["The coefficients are the independent ones of one domain, in Voigt's notation, with x along a and y in the plane of a and b. e is for a held strain, and d for a free crystal. Both change sign in the inverted crystal.", "The values leave out spin–orbit coupling.", "The remaining notes are on the crystal's structure and ground state.", "The gap of an oxide of Zn, Cd, In or tetravalent Sn in r²SCAN is often half the real one.", "With spin–orbit coupling a gap in r²SCAN is usually too narrow, so it needn't be nearer the real one than the gap without."], "values": {"largest_longitudinal_e_C_per_m2": 0.33, "largest_longitudinal_d_pC_per_N": 5.7, "largest_shear_d_pC_per_N": 11.2, "size_of_hydrostatic_d_pC_per_N": 2.2, "largest_longitudinal_g_mV_m_per_N": 53.6, "largest_thickness_coupling_k2_percent": 1.2, "largest_shear_thickness_coupling_k2_percent": 2.7, "largest_clamped_film_e31f_C_per_m2": 0.24, "largest_harvesting_figure_GPa": 0.55, "e_C_per_m2": {"e15": -0.26, "e22": 0.13, "e31": -0.1, "e33": -0.12}, "d_pC_per_N": {"d15": -10.1, "d22": 2.5, "d31": -0.4, "d33": -1.3}, "elastic_constants_GPa": {"C11": 90.8, "C12": 45.3, "C13": 29.7, "C33": 75.1, "C44": 24.9, "C14": 1.6}}, "structure": {"cell": {"a": 4.248, "c": 12.517}, "sites": [["Ba", "1a", 0, 0, 0], ["Ba", "1b", "1/3", "2/3", 0.4819], ["Zn", "1c", "2/3", "1/3", 0.2711], ["Zn", "1c", "2/3", "1/3", 0.7892], ["O", "1c", "2/3", "1/3", 0.4217], ["O", "1c", "2/3", "1/3", 0.9403], ["Te", "1a", 0, 0, 0.7044], ["Se", "1b", "1/3", "2/3", 0.2038]], "relaxed_in": "r²SCAN", "starting_structure": "a calculated one from the Open Quantum Materials Database"}, "ground_state": {"method": "r²SCAN", "program": "dft", "energy_above_hull_meV_per_atom": 43, "magnetic_order": "none"}, "notes_on_the_results": {"notes": ["The longitudinal e is largest in size along (x, y, z) = (0.00, −0.84, 0.54), at −0.33 C/m². Of that, +0.19 comes from the electrons with the atoms held, and −0.52 from the atoms' shifts.", "A plate's most nearly longitudinal thickness vibration has a coupling k² of up to 1.2%, with the plate's normal along (x, y, z) = (0.00, −0.77, 0.63). Along it, the static permittivity with the cell held is 11.3, and the stiffness against stretching is 85 GPa. A shear thickness vibration's k² is up to 2.7%, with the normal along a. Its motion is along (x, y, z) = (0.00, 0.46, 0.89), with an e of 0.29 C/m² in size and a stiffness at zero field of 25.7 GPa. The static permittivity along that normal is 13.2.", "In a film that its substrate holds in the plane, the transverse coefficient e₃₁,f, which is the charge on its faces for a stretch in the plane, is up to 0.24 C/m² in size, with the film's normal along (x, y, z) = (0.48, 0.66, 0.58). With that normal, e₃₁,f is +0.24 C/m² for a stretch along (x, y, z) = (−0.03, −0.65, 0.76), against +0.06 for one across that. Of the +0.24, −0.25 comes from the electrons with the atoms held, and +0.49 from the atoms' shifts. The harvesting figure e₃₁,f²/ε is up to 0.55 GPa, with the normal along (x, y, z) = (0.78, 0.00, 0.62), where the film's relative permittivity is 11.5.", "In size, the largest longitudinal d is 5.7 pC/N, along (x, y, z) = (0.00, −0.86, 0.51). The largest voltage coefficient g of a plate with electrodes on its faces, which is d over the free crystal's permittivity, both along its normal, is 53.6 mV m/N, along (x, y, z) = (0.00, −0.81, 0.59). The largest shear coefficient of any cut is 11.2 pC/N in size, with the field along a, and the shear in a plane that contains the field. The hydrostatic coefficient, which is the polarisation that an equal pressure on all sides gives, is 2.2 pC/N in size. For a field along the polar axis, in whichever sense gives the larger result, the least of the three principal strain coefficients is 0.4 pC/N. That is no further from zero than its error of 0.8 pC/N, so its sign isn't settled."]}, "run_times": {"this_property": ["r²SCAN DFPT Γ-point phonons, permittivity and Born charges with their ground state (8 atoms, 144 k-points, further k-points of its own for the field's response): 42 s on 16 vCPUs (AMD EPYC).", "r²SCAN single point with Berry-phase polarisation, 5 runs (8 atoms, 192 k-points): 14 to 30 s each on 4 vCPUs (AMD EPYC), summing to 1.9 min.", "Together these used 19 vCPU-minutes."]}}